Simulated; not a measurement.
{"formula": "PbTiO3", "space_group": "C2/c", "property": "point defect", "of": {"defect": "Tl on Pb's site"}, "method": {"name": "DD-RSH-CAM supercell at one k-point, with the atoms held where r²SCAN left them after a search in PBEsol, and corrected for its size", "program": "VASP 6.6.1, with our DFT code for the band gap and the permittivities, and pydefect 0.10.1 for the correction", "known_error": "Four deep acceptors' levels were 0.4 to 1.2 eV deeper than measured."}, "notes": ["Charges from +1 to −1 were calculated, in a supercell of 60 atoms whose images lie 9.5 Å apart. There, at one mean-value k-point, away from Γ, VASP relaxed eight defect structures with PBEsol, and then, with r²SCAN, the best at each charge that the defect held. A relaxation stops, often at its first step in the second functional, once it is predicted to gain under 4 meV more in the first or 8 meV in the second, and that gain is counted. One that runs out of steps may have up to 50 meV left. The size correction (after Kumagai and Oba) uses a static permittivity of 22 to 56 by axis.", "Spin–orbit coupling is left out, and could move a level in the 6p shell of Tl by half an eV or more, though hardly one in its 6s shell.", "Only the nearest neighbours are listed, so longer bonds may be left out.", "The remaining notes are on the crystal's structure and ground state.", "In a wide-gap oxide of Ti, V, Nb, Ta, Mo or W, the gap in r²SCAN is typically 0 to 15% below the measured edge of absorption, by our tests."], "caution": "Some of these results are doubtful; see the notes after them.", "values": {"host_band_gap_eV": 4.75, "stable_charges": [1, -1], "transition_levels": [{"charges": "+1/-1", "above_valence_band_eV": 1.49, "below_conduction_band_eV": 3.26}]}, "structure": {"cell": {"a": 10.282, "b": 11.968, "c": 5.163, "beta": 88.39}, "sites": [["Pb", "8f", 0.1973, 0.1523, 0.2499], ["Ti", "4e", 0, 0.4304, 0.25], ["Ti", "4e", 0, 0.6977, 0.25], ["O", "8f", 0.0962, 0.4388, 0.9158], ["O", "8f", 0.102, 0.323, 0.4198], ["O", "8f", 0.1381, 0.2159, 0.8516]], "relaxed_in": "r²SCAN", "starting_structure": "a calculated one from the Alexandria database"}, "ground_state": {"method": "r²SCAN", "program": "our DFT code", "energy_above_hull_meV_per_atom": 44, "magnetic_order": "none"}, "notes_on_the_results": {"notes": ["VASP then ran DD-RSH-CAM on four of the defect's structures and on the perfect cell, with the atoms held. Those are the states that were stable in r²SCAN or might become so, and the hybrid hasn't tested any other charge. The valence-band top is the perfect cell's highest level, moved by r²SCAN's step from its k-point to the true top, and the gap of 4.7 eV is DD-RSH-CAM's by our DFT code. These values leave out spin–orbit coupling, which narrows the ground state's gap by 0.09 eV. DD-RSH-CAM's share of exact exchange falls from 100% at short range to 20% at long range, which is the inverse of the crystal's electronic permittivity, and is half way between at 0.4 Å. Where a band edge is made of d levels whose shell isn't full, DD-RSH-CAM's gap can be far too wide: by 1 to 3 eV in the monoxides from MnO to NiO (Liu et al., 2020, J. Phys.: Condens. Matter 32, 015502). In our tests it is 0.7 eV too wide in TiO₂, whose shell is empty, and in LiCoO₂, whose cobalt has no moment, it is 6.5 eV where HSE06 gives 4.2.", "As the Fermi level rises through the gap, the defect's charge goes from +1 to −1. (+1/−1) lies 1.49 eV above the valence-band top and 3.26 eV below the conduction-band bottom. It takes more than one electron at once (negative U), and there the charge 0 lies 0.22 eV higher.", "Counting from the valence-band top, the study from r²SCAN's energies, in HSE06's gap of 3.9 eV, has (+1/−1) at 0.99 eV. That puts (+1/−1) 2.86 eV below HSE06's conduction-band bottom.", "At a charge of −1, it has 4 O at 2.50 to 3.00 Å, where Pb had 5 O at 2.29 to 2.73 Å (of which 1 O is now 3.23 Å away), and lies 0.5 Å off the site. At a charge of +1, it has 5 O at 2.19 to 2.40 Å, where Pb had 5 O at 2.29 to 2.73 Å, and lies 0.5 Å off the site.", "At a charge of +1, DD-RSH-CAM leaves a force of 1.0 eV/Å, net of any in the perfect cell, on an atom, so that state might gain up to some tenths of an eV by relaxing.", "The remaining notes are on the crystal's structure and ground state.", "The crystal's relaxation moved far from the starting structure.", "The crystal lies 44 meV per atom above another structure of this formula, a measured one (COD 2107521) in space group P4mm."]}, "run_times": {"this_property": ["Our DFT code, r²SCAN DFPT permittivity and Born charges with their ground state (20 atoms, 30 k-points, further k-points of its own for the field's response): 13 s on 16 vCPUs (AMD EPYC).", "Our DFT code, RPA@r²SCAN dielectric matrix at one q-point with its ground state (20 atoms, 2 k-points, 1,324 empty bands, 150 eV screening cutoff): 49 s on 16 vCPUs (Intel Xeon).", "Our DFT code, DD-RSH-CAM single point (20 atoms, 16 k-points): 73 s on 16 vCPUs (Intel Xeon).", "Our DFT code, DD-RSH-CAM's screened stand-in single point with band energies (20 atoms, 16 k-points, bands at 3 k-points): 3.1 min on 16 vCPUs (Intel Xeon).", "Our DFT code, r²SCAN single point (20 atoms, 30 k-points): 6 s on 4 vCPUs (AMD EPYC).", "Our DFT code, HSE06 single point with band energies (20 atoms, 16 k-points, bands at 3 k-points): 80 s on 16 vCPUs (Intel Xeon).", "Our DFT code, r²SCAN single point with band energies (20 atoms, 54 k-points, bands at 4 k-points): 16 s on 4 vCPUs (Intel Xeon).", "Our DFT code, r²SCAN DFPT Γ-point phonons, permittivity and Born charges with their ground state (20 atoms, 30 k-points, further k-points of its own for the field's response): 29 s on 16 vCPUs (AMD EPYC).", "pydefect, finite-size charge corrections, 16 runs: 2 to 3 s each on 4 vCPUs (AMD EPYC), summing to 37 s.", "Its runs, timed or not, include those on the perfect crystal, and the semilocal search for the defect's structures."]}}